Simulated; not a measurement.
{"formula": "RbHS3", "space_group": "P2_1", "property": "orbital make-up of the electronic states", "method": {"name": "r²SCAN+rVV10, with Löwdin's projections of the states", "program": "our DFT code", "known_error": "In our tests on 61 crystals, our DFT code and VASP agreed within 0.05 eV on a centre and 1 point on a share nine times in ten, but another choice of orbitals often changes a share by 10 to 60% of itself, and typically moves a centre by 0.1 eV, or by 0.3 for an early metal's d and 0.7 for a metal's p."}, "notes": ["Our DFT code projects the states on free atoms' orbitals, made orthogonal by Löwdin's method, and our own script averages over energy, so counts and shares are approximate.", "A shell's centre is the mean energy of the middle 80% of its filled states, over all its element's atoms, and its marks are the means around their 10% and 90% points. Its count includes its share of the bonds, so a formally empty shell has one too.", "Energies are from the valence-band top, and states are counted down to −12 eV, or −17 for Rb 4p and S 3p. A shell may have gaps between its marks, so its centre is a mean and needn't be a level. Weight in a distant band can pull a mark far out, and the centre too.", "The shares of the highest filled and the lowest empty state are means over any states that are degenerate with them. Those within 0.3 eV can differ, since a flatter band nearby can outweigh that state.", "The rest of the states lies in shells that aren't named, such as most elements' outer s, or in no orbital, as between the atoms. Most metals' empty p shells aren't projected on, so their neighbours' counts and shares take in part of that weight.", "These states are calculated without spin–orbit coupling, which would split Rb 4p.", "The remaining notes are on the crystal's structure and ground state.", "The gap in r²SCAN+rVV10 is typically 20 to 30% too narrow, by our tests."], "values": {"filled_shells": {"Rb 4p": {"electrons_per_atom": 6.0, "centre_eV": -10.8, "lower_mark_eV": -11.1, "upper_mark_eV": -10.4}, "H 1s": {"electrons_per_atom": 0.7, "centre_eV": -6.36, "lower_mark_eV": -10.6, "upper_mark_eV": -2.4}, "S 3p": {"electrons_per_atom": 4.4, "centre_eV": -3.41, "lower_mark_eV": -8.1, "upper_mark_eV": -0.7}}, "shares_within_0.3_eV_of_the_valence_band_top_percent": {"S 3p": 95, "H 1s": 1, "the rest": 4}, "shares_within_0.3_eV_of_the_conduction_band_bottom_percent": {"S 3p": 73, "H 1s": 1, "the rest": 26}, "shares_of_the_highest_filled_state_percent": {"S 3p": 96, "the rest": 4}, "shares_of_the_lowest_empty_state_percent": {"S 3p": 75, "H 1s": 1, "the rest": 25}}, "structure": {"cell": {"a": 4.992, "b": 7.81, "c": 6.426, "beta": 105.43}, "sites": [["Rb", "2a", 0.0373, 0, 0.3047], ["H", "2a", 0.2565, 0.0847, 0.8789], ["S", "2a", 0.0726, 0.4136, 0.21], ["S", "2a", 0.3578, 0.6024, 0.3327], ["S", "2a", 0.4788, 0.204, 0.9071]], "relaxed_in": "r²SCAN+rVV10", "starting_structure": "a calculated one from the Alexandria database"}, "ground_state": {"method": "r²SCAN+rVV10", "program": "our DFT code", "energy_above_hull_meV_per_atom": 36, "magnetic_order": "none"}, "notes_on_the_results": {"notes": ["The highest energy at which Rb 4p holds most of the states is −10.45 eV, with no empty range between that and the next filled states."]}, "run_times": {"this_property": ["Our DFT code, r²SCAN+rVV10 single point with density of states (10 atoms, 80 k-points, 756-point k-mesh for the density of states): 51 s on 16 vCPUs (Intel Xeon)."]}}